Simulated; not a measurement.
{"formula": "Ga2Te5", "space_group": "Cc", "property": "Seebeck coefficient against doping and temperature", "of": {"carriers": "electrons"}, "method": {"name": "Boltzmann equation at a constant relaxation time, on HSE06's bands with spin–orbit coupling, as our own script fitted them to its levels and r²SCAN's", "program": "The DFT code and BoltzTraP2 26.3.1", "known_error": "In our tests on 16 doped crystals with gaps under 1 eV in r²SCAN, it missed 66 measured coefficients by 20 μV/K in the median, and nine in ten by under 70."}, "notes": ["BoltzTraP2 interpolated the bands from 482 k-points that symmetry leaves distinct, and misses further points near the edges by about 4 meV.", "Each mass is that of one parabolic band with as many electrons and the same conductivity or Seebeck coefficient. Those are of the electrons alone, and count the undoped crystal's own among them.", "While one sign of carrier conducts, the coefficient depends on how the relaxation time changes with energy, and not on its length. The second set of values has scattering in proportion to the density of states, which in doped crystals missed measurements by more, nearly always falling short, and sometimes had the wrong sign.", "The highest power factor is sought among the dopings of 10¹⁷ to 10²¹ per cm³ that give the coefficient the carriers' own sign, and leave the Fermi level within 0.5 eV of the gap.", "Doping only moves the Fermi level in the static crystal's bands, which is crude at 10²¹ per cm³. Phonon drag and polarons are left out, and whether the crystal can be so doped or so heated isn't calculated.", "The remaining notes are on the crystal's structure and ground state.", "Without spin–orbit coupling, a narrow gap in r²SCAN+rVV10 of a compound of Sb, Te, Hg or Tl can be too wide as well as too narrow."], "caution": "Some of these results are doubtful; see the notes after them.", "values": {"net_doping_per_cm3": [1e+18, 1e+19, 1e+20, 1e+21], "seebeck_coefficient_microvolt_per_K": {"300 K": [-550, -352, -159, -15], "600 K": [-612, -414, -216, -39], "900 K": [-610, -448, -250, -69]}, "seebeck_coefficient_with_scattering_by_density_of_states_microvolt_per_K": {"300 K": [-519, -323, -143, 13], "600 K": [-595, -397, -202, -2], "900 K": [-596, -427, -229, -23]}, "seebeck_coefficient_by_axis_microvolt_per_K": {"best conducting": {"300 K": [-558, -360, -166, -15], "600 K": [-617, -419, -221, -35], "900 K": [-621, -449, -251, -59]}, "second": {"300 K": [-516, -318, -122, -18], "600 K": [-580, -382, -187, -71], "900 K": [-554, -437, -245, -123]}, "third": {"300 K": [-551, -355, -176, -8], "600 K": [-625, -427, -230, -42], "900 K": [-581, -461, -264, -91]}}, "conductivity_over_relaxation_time_1e18_per_ohm_m_s": {"300 K": [0.064, 0.64, 6.1, 39], "600 K": [0.056, 0.56, 5.4, 37], "900 K": [0.052, 0.49, 4.7, 33]}, "conductivity_over_relaxation_time_by_axis_1e18_per_ohm_m_s": {"best conducting": {"300 K": [0.15, 1.5, 14, 100], "600 K": [0.14, 1.4, 13, 92], "900 K": [0.13, 1.2, 12, 81]}, "second": {"300 K": [0.039, 0.38, 3.2, 12], "600 K": [0.026, 0.26, 2.3, 12], "900 K": [0.022, 0.2, 1.9, 13]}, "third": {"300 K": [0.0069, 0.068, 0.65, 5.1], "600 K": [0.0066, 0.066, 0.65, 4.8], "900 K": [0.0066, 0.061, 0.6, 4.6]}}, "undoped_seebeck_coefficient_microvolt_per_K": {"600 K": -187, "900 K": -151}, "undoped_seebeck_coefficient_with_scattering_by_density_of_states_microvolt_per_K": {"600 K": -54, "900 K": -230}, "undoped_seebeck_coefficient_by_axis_microvolt_per_K": {"best conducting": {"600 K": -379, "900 K": -285}, "second": {"600 K": 245, "900 K": 205}, "third": {"600 K": 384, "900 K": 172}}, "undoped_conductivity_over_relaxation_time_1e18_per_ohm_m_s": {"600 K": 0.00023, "900 K": 0.015}, "undoped_conductivity_over_relaxation_time_by_axis_1e18_per_ohm_m_s": {"best conducting": {"600 K": 0.00049, "900 K": 0.033}, "second": {"600 K": 0.00015, "900 K": 0.0097}, "third": {"600 K": 4.8e-05, "900 K": 0.0029}}, "undoped_carriers_of_each_sign_per_cm3": {"600 K": 2400000000000000.0, "900 K": 1.9e+17}, "fermi_level_above_the_conduction_band_bottom_eV": {"300 K": [-0.1, -0.04, 0.03, 0.26], "600 K": [-0.26, -0.14, -0.01, 0.24], "900 K": [-0.43, -0.25, -0.06, 0.22]}, "conductivity_mass_in_electron_masses": {"300 K": [0.44, 0.44, 0.46, 0.72], "600 K": [0.5, 0.5, 0.52, 0.77], "900 K": [0.58, 0.58, 0.59, 0.85]}, "seebeck_mass_in_electron_masses": {"300 K": [1.5, 1.5, 1.4, 0.49], "600 K": [1.3, 1.2, 1.2, 0.66], "900 K": [1.1, 1.1, 1.1, 0.79]}, "highest_power_factor_over_relaxation_time_1e10_W_per_m_K2_s": {"300 K": 15, "600 K": 26, "900 K": 34}, "doping_at_that_power_factor_per_cm3": {"300 K": 9e+19, "600 K": 2e+20, "900 K": 2e+20}, "seebeck_coefficient_at_that_power_factor_microvolt_per_K": {"300 K": -168, "600 K": -177, "900 K": -182}, "gap_of_these_bands_eV": 1.11}, "structure": {"cell": {"a": 4.163, "b": 16.073, "c": 13.542, "beta": 90.15}, "sites": [["Ga", "4a", 0, 0.0042, 0], ["Ga", "4a", 0.0011, 0.3869, 0.6572], ["Te", "4a", 0.0011, 0.3083, 0.0809], ["Te", "4a", 0.001, 0.2391, 0.731], ["Te", "4a", 0.0014, 0.0139, 0.1981], ["Te", "4a", 0.4987, 0.3558, 0.9294], ["Te", "4a", 0.4996, 0.1031, 0.9584]], "relaxed_in": "r²SCAN+rVV10", "starting_structure": "a calculated one from the Open Quantum Materials Database"}, "ground_state": {"method": "r²SCAN+rVV10", "program": "dft", "energy_above_hull_meV_per_atom": 8, "magnetic_order": "none"}, "notes_on_the_results": {"notes": ["The bands are r²SCAN's, corrected by a fit to HSE06's own levels at 48 k-points. Near the edges the fit misses a point that is left out of it by about 17 meV, on average.", "The bands have a gap of 1.11 eV, against a gap of 0.86 eV in r²SCAN with spin–orbit coupling.", "Within 0.3 eV of their bottom, the conduction bands have minima at the zone-boundary point k = (0, 1, 0) (one valley), at a point near k = (0.01, 0.22, 0.28) (2 valleys, in one spin–orbit branch), at a point near k = (0, 0, 0.33) (2 valleys, in one spin–orbit branch, 0.01 eV higher), at the zone-boundary point k = (0, 1, 0) (one valley, 0.04 eV higher) and further off at other points. Here k is in the reciprocal axes of the conventional cell. Near the valence band's top the fit misses one of HSE06's own levels by 31 meV. Valleys with a barrier of under 15 meV between them count as one. Where the coupling parts the spins, a valley that is named for a point may lie beside it.", "The undoped crystal's own electrons and holes change the coefficient by 10 μV/K or more up to 10¹⁸ per cm³ at 900 K, and the second set's often at heavier doping and lower temperature too. Those values hang on the gap, and on giving electrons and holes the same relaxation time.", "The undoped values hang on the gap, and the coefficient above all on the assumption that electrons and holes have the same relaxation time. At 600 K they hold only for a perfect crystal, since a real one's defects can outnumber so few carriers. At 600 K the coefficient can be tens of μV/K off, since the sums count no state over 18 kT from the Fermi level. At 300 K the gap is too wide for the sums to give them.", "The values without an axis are for grains of all orientations side by side. In so low a symmetry the axes are the conductivity's principal ones, which are found anew at each doping and temperature. It can conduct under 5% as well along the third as it does at best, so the coefficient there is of little use, and a few carriers of the other sign can set it.", "The remaining notes are on the crystal's structure and ground state.", "The crystal's structure is within 0.1 Å of space group Cmc2_1.", "The crystal lies 8 meV per atom above another structure of this formula, one from the Materials Project in space group I4/m."]}, "run_times": {"this_property": ["r²SCAN single point (14 atoms, 24 k-points): 18 s on 4 vCPUs (AMD EPYC).", "r²SCAN single point (14 atoms, 96 k-points): 13 s on 16 vCPUs (AMD EPYC).", "r²SCAN single point with band energies, 2 runs (14 atoms, 24 k-points): 16 s (bands at 37 k-points) and 44 s (bands at 66 k-points) on 16 vCPUs.", "r²SCAN single point with band energies (14 atoms, 24 k-points, bands at 17 k-points): 37 s on 4 vCPUs (AMD EPYC).", "r²SCAN+SOC single point with band energies, 13 runs (14 atoms, 24 k-points): from 14 s (bands at 5 k-points) to 1.7 min (bands at 67 k-points) on 16 vCPUs (AMD EPYC), summing to 13 min.", "Gaussian-process model of a hybrid's correction to the bands, 4 runs: 2 to 5 s each on 4 vCPUs (AMD EPYC), summing to 15 s.", "HSE06+SOC single point with band energies, 6 runs (14 atoms, 10 k-points, light settings): from 2.6 min to 4.3 min (both of those: bands at 6 k-points) on 32 vCPUs (AMD EPYC), summing to 19 min.", "BoltzTraP2, band interpolation and Boltzmann transport (14 atoms, 26 bands, 482 irreducible k-points): 28 s on 4 vCPUs (AMD EPYC).", "BoltzTraP2, band interpolation and search for valleys (14 atoms, 26 bands, 482 irreducible k-points): 19 s on 4 vCPUs (AMD EPYC).", "Together these used 14 vCPU-hours."]}}